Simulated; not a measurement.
{"material": "amorphous As₃₂Si₂₅Te₄₃", "family": "selector and phase-change alloys", "design": {"base": "Te", "second": "Si", "second_percent": 25, "third": "As", "third_percent": 32, "fourth": null, "fourth_percent": 0}, "nominal_atomic_percent": {"As": 32.0, "Si": 25.0, "Te": 43.0}, "method": "One cell of this glass, which learned potentials quenched from the melt and DFT then relaxed. One cell's values scatter about the glass's. The melts were cooled under a load, which was chosen to bring six trial glasses near their measured densities. So fast a quench leaves more disorder than a real glass has, and the composition may really crystallise or unmix. VASP then calculated the cells in r²SCAN+rVV10 at one k-point, without spin. A learned potential proposes how the ions follow a strain or a field, and directions in which it slides are pinned. That can leave one cell's modulus a fifth too high. The moduli are Voigt's averages, an upper bound. Neighbours are counted within 0.4 Å of the sum of their covalent radii but not across four-membered rings, and their means are over the atoms. The mean bond length averages each kind of bond's median. The formation energy is from the elements' crystals and molecules, with no correction. The electrons' responses are plain r²SCAN's. The spectrum is of independent electrons on a finer mesh, with the empty bands raised by HSE06's shift. Tauc's line is fitted where α is 100,000 to 400,000 per cm. The index is at 1550 nm, from that spectrum alone. The index leaves out the defects' absorption, below the Tauc gap or under 0.25 eV in r²SCAN. A nearly gapless cell's index can be a fifth from the others'.", "check_against_measurements": {"summary": "Against measurements on chalcogenide films and glasses, this method's mean error, and its root-mean-square error in a change, were: density 3% low and 4% (32 cases, and 1 with no value); Young's modulus 14% low and 20% (32 cases); index 7% high and 11% (18 cases); dielectric constant κ 4% high and 24% (8 cases, and 2 with no value); Tauc gap 22% low and 29% (27 cases). Over amorphous materials of all sorts, they were 1% high and 2% for 50 bond lengths, and 1% high and 13% for 53 coordination numbers. Between like materials the Tauc gap did no better than predicting no change. There were too few cases to judge dielectric constant κ. No formation energy or thermal conductivity was compared.", "properties": {"density": {"bar": "met", "least_change_taken_as_resolved": "10%"}, "Young's modulus": {"bar": "missed, with an error in a change of 20%, against a bar of 13% and 44% for predicting no change", "least_change_taken_as_resolved": "22%"}, "refractive index": {"bar": "missed, with an error in a change of 11%, against a bar of 3.5% and 22% for predicting no change", "least_change_taken_as_resolved": "13%"}, "mean bond length": {"bar": "missed, with an error in a change of 2.7% among films, against a bar of 2% and 22% for predicting no change", "least_change_taken_as_resolved": "4%"}, "mean coordination number": {"bar": "missed, with an error in a change of 13% (15% among films), against a bar of 10% and 69% for predicting no change", "least_change_taken_as_resolved": "17%"}}, "failed": {"Tauc gap, between like materials": "an error in a change of 29%, against a bar of 9% and 24% for predicting no change"}}, "atoms_in_the_cell": {"As": 32, "Si": 25, "Te": 43}, "density_g_per_cm3": 4.613, "youngs_modulus_gpa": 23.837, "mean_coordination": 2.78, "mean_bond_length_angstrom": 2.517, "formation_energy_ev_per_atom": 0.056, "static_dielectric_constant": 14.691, "refractive_index": 3.584, "tauc_gap_ev": 0.921, "bulk_modulus_gpa": 19.644, "shear_modulus_gpa": 9.184, "electronic_dielectric_constant": 11.164, "hse06_gap_between_levels_at_gamma_ev": 0.839, "failures": [], "structure_from_the_learned_potential": {"cubic_cell_side_angstrom": 14.45, "positions_angstrom": {"As": [[9.775, 4.904, 10.103], [11.48, 11.927, 11.874], [7.449, 7.392, 4.948], [0.845, 4.22, 5.712], [13.291, 3.186, 2.151], [12.537, 6.54, 6.991], [7.982, 3.204, 10.184], [1.473, 13.895, 2.06], [0.249, 6.964, 3.16], [13.427, 10.541, 11.683], [6.649, 3.292, 13.176], [9.596, 5.483, 1.523], [5.949, 0.835, 5.625], [1.454, 0.769, 8.002], [3.657, 12.917, 8.058], [3.177, 3.246, 5.458], [12.765, 1.286, 3.76], [2.562, 4.407, 9.223], [11.277, 5.261, 14.118], [4.665, 11.158, 9.532], [7.508, 5.655, 13.327], [6.287, 4.948, 9.589], [4.687, 12.018, 4.259], [2.439, 10.937, 7.107], [4.224, 3.51, 12.686], [12.288, 8.34, 12.291], [13.769, 1.887, 7.375], [5.254, 6.377, 4.21], [7.657, 12.846, 2.992], [8.203, 0.483, 6.599], [8.897, 2.183, 3.66], [13.579, 3.618, 9.193]], "Si": [[5.334, 13.057, 6.293], [5.397, 9.791, 4.52], [14.244, 2.459, 11.183], [8.846, 3.186, 1.483], [7.009, 0.656, 3.496], [6.082, 6.247, 11.551], [9.964, 8.104, 11.731], [3.02, 2.572, 7.747], [8.1, 2.556, 7.854], [13.621, 13.79, 2.657], [10.555, 0.604, 3.115], [10.346, 14.437, 0.889], [0.464, 4.566, 3.334], [9.712, 5.806, 12.332], [12.388, 7.376, 0.009], [4.507, 3.581, 10.308], [11.258, 3.238, 9.334], [2.439, 11.999, 4.985], [4.724, 4.93, 6.076], [11.174, 1.001, 9.935], [14.052, 9.644, 9.507], [12.342, 7.291, 3.453], [12.538, 7.893, 8.964], [6.549, 3.382, 1.08], [6.631, 10.006, 12.407]], "Te": [[10.08, 11.924, 9.732], [7.153, 4.287, 6.169], [0.677, 6.764, 6.555], [12.339, 12.939, 0.595], [5.123, 1.553, 8.874], [1.176, 1.831, 0.79], [5.196, 1.449, 1.919], [0.297, 4.057, 12.959], [1.991, 0.003, 4.869], [8.98, 14.443, 10.52], [10.093, 8.604, 9.223], [5.946, 5.81, 1.712], [0.813, 13.447, 13.768], [14.394, 11.444, 7.792], [10.0, 12.879, 4.236], [0.373, 7.16, 0.5], [6.257, 8.962, 6.757], [1.714, 8.51, 10.244], [6.525, 8.439, 10.454], [2.49, 4.119, 1.962], [4.857, 9.418, 14.1], [13.161, 6.289, 10.837], [3.836, 6.408, 7.909], [3.427, 8.342, 3.88], [12.605, 0.673, 11.946], [10.423, 3.35, 6.973], [7.403, 9.268, 3.099], [10.211, 2.132, 14.046], [9.003, 9.798, 13.347], [7.521, 12.44, 7.35], [11.381, 8.871, 1.764], [3.538, 13.553, 13.108], [4.553, 11.959, 0.688], [13.2, 11.927, 4.3], [2.583, 11.032, 11.134], [1.118, 10.604, 3.369], [6.317, 12.248, 11.299], [11.641, 8.52, 5.515], [1.876, 1.212, 10.624], [3.789, 6.103, 12.56], [12.147, 14.289, 7.949], [8.202, 13.221, 0.448], [11.264, 4.953, 3.503]]}}, "structure_relaxed_by_dft": {"cubic_cell_side_angstrom": 14.566, "positions_angstrom": {"As": [[9.863, 4.905, 10.232], [11.835, 12.186, 11.682], [7.579, 7.477, 4.919], [0.814, 4.162, 5.731], [13.182, 3.189, 2.191], [12.618, 6.566, 7.043], [7.99, 3.267, 10.342], [1.334, 14.033, 1.85], [0.226, 6.902, 3.203], [13.711, 10.899, 11.473], [6.743, 3.463, 13.397], [9.651, 5.544, 1.577], [5.987, 0.895, 5.715], [1.472, 0.82, 8.131], [3.713, 13.011, 8.135], [3.19, 3.275, 5.521], [12.822, 1.22, 3.769], [2.588, 4.504, 9.327], [11.336, 5.202, 14.285], [4.88, 11.227, 9.468], [7.692, 5.801, 13.518], [6.413, 5.095, 9.745], [4.749, 12.185, 4.302], [2.567, 11.019, 7.093], [4.301, 3.61, 12.777], [12.625, 8.413, 12.428], [13.907, 1.896, 7.445], [5.332, 6.446, 4.291], [7.758, 12.936, 3.149], [8.231, 0.544, 6.746], [8.938, 2.222, 3.768], [13.616, 3.691, 9.18]], "Si": [[5.376, 13.224, 6.356], [5.471, 9.952, 4.565], [14.327, 2.724, 11.268], [8.825, 3.251, 1.62], [7.087, 0.665, 3.604], [6.257, 6.372, 11.737], [10.293, 8.15, 11.889], [3.008, 2.639, 7.849], [8.077, 2.618, 8.009], [13.611, 13.848, 2.529], [10.588, 0.63, 3.161], [10.293, 14.565, 0.934], [0.357, 4.485, 3.35], [9.854, 5.835, 12.449], [12.463, 7.309, 14.541], [4.582, 3.739, 10.387], [11.328, 3.224, 9.43], [2.479, 12.168, 5.007], [4.732, 4.965, 6.149], [11.338, 1.003, 10.078], [14.179, 9.699, 9.435], [12.44, 7.336, 3.461], [12.663, 7.931, 9.01], [6.524, 3.457, 1.205], [6.832, 10.112, 12.491]], "Te": [[10.074, 11.94, 9.804], [7.183, 4.358, 6.31], [0.677, 6.672, 6.66], [12.239, 13.055, 0.509], [5.133, 1.658, 9.007], [0.747, 1.804, 0.6], [5.309, 1.388, 1.942], [0.4, 4.332, 13.026], [1.879, 0.003, 4.973], [9.147, 14.49, 10.647], [10.244, 8.643, 9.341], [5.403, 5.711, 1.77], [0.813, 13.153, 13.894], [0.025, 11.357, 7.591], [10.09, 13.058, 4.388], [0.333, 7.244, 0.605], [6.454, 9.041, 6.745], [1.706, 8.496, 10.216], [6.661, 8.533, 10.545], [2.293, 3.738, 1.926], [5.054, 9.474, 14.204], [13.247, 6.32, 10.893], [3.867, 6.462, 7.957], [3.529, 8.362, 4.017], [12.713, 0.994, 12.165], [10.43, 3.313, 7.088], [7.456, 9.354, 3.097], [10.131, 2.173, 14.259], [9.253, 9.986, 13.332], [7.564, 12.589, 7.418], [11.391, 8.8, 1.718], [3.476, 13.537, 13.238], [4.61, 11.975, 0.663], [13.306, 11.786, 4.006], [2.803, 10.895, 11.081], [1.254, 10.805, 3.254], [6.366, 12.356, 11.389], [11.793, 8.572, 5.533], [1.862, 1.446, 10.751], [3.917, 6.193, 12.719], [12.397, 14.385, 8.147], [8.18, 13.27, 0.564], [11.286, 5.019, 3.607]]}}, "run_times": ["melt and quench on a learned NEP in LAMMPS, and an anneal on PET-MAD-S 1.6, 6 runs (100 atoms): 739 to 815 s each on 4 vCPUs (Intel Xeon).", "r²SCAN+rVV10 relaxation in VASP, 6 runs (100 atoms): 277 to 886 s each on 16 vCPUs (AMD EPYC, Intel Xeon).", "r²SCAN response to a field in VASP, 3 runs (100 atoms): 1,249 to 1,988 s each on 16 vCPUs (AMD EPYC, Intel Xeon).", "r²SCAN+rVV10 force constants in VASP, 3 runs (100 atoms): 402 to 629 s each on 16 vCPUs (AMD EPYC, Intel Xeon).", "r²SCAN+rVV10 elastic constants in VASP, 6 runs (100 atoms): 653 to 1,799 s each on 16 vCPUs (AMD EPYC, Intel Xeon).", "HSE06 levels in VASP, 4 runs (100 atoms): 135 to 194 s each on 16 vCPUs (AMD EPYC, Intel Xeon).", "r²SCAN optical spectrum in VASP, 4 runs (100 atoms): 382 to 686 s each on 16 vCPUs (AMD EPYC, Intel Xeon).", "r²SCAN response to a field in VASP, with no result: 66 s on 16 vCPUs (AMD EPYC)."]}